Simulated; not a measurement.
{"formula": "Sr4GeP4", "space_group": "P4_2/nmc", "property": "orbital make-up of the electronic states", "method": {"name": "r²SCAN+rVV10, with Löwdin's projections of the states", "program": "our DFT code", "known_error": "In our tests on 61 crystals, our DFT code and VASP agreed within 0.05 eV on a centre and 1 point on a share nine times in ten, but another choice of orbitals often changes a share by 10 to 60% of itself, and typically moves a centre by 0.1 eV, or by 0.3 for an early metal's d and 0.7 for a metal's p."}, "notes": ["Our DFT code projects the states on free atoms' orbitals, made orthogonal by Löwdin's method, and our own script averages over energy, so counts and shares are approximate.", "A shell's centre is the mean energy of the middle 80% of its filled states, over all its element's atoms, and its marks are the means around their 10% and 90% points. Its count includes its share of the bonds, so a formally empty shell has one too.", "Energies are from the valence-band top, and states are counted down to −17 eV. A shell may have gaps between its marks, so its centre is a mean and needn't be a level. Weight in a distant band can pull a mark far out, and the centre too.", "The shares of the highest filled and the lowest empty state are means over any states that are degenerate with them. Those within 0.3 eV can differ, since a flatter band nearby can outweigh that state.", "The rest of the states lies in shells that aren't named, such as most elements' outer s, or in no orbital, as between the atoms. Most metals' empty p shells aren't projected on, so their neighbours' counts and shares take in part of that weight.", "The empty d shell of Sr is projected on for the shares, and not for the counts.", "The d shell of Sr is wide enough to take in part of the neighbours' states, so its weight in the filled states can be too high."], "caution": "The crystal's structure or ground state is in some doubt; see the notes after the results.", "structure": {"origin_choice": 2, "cell": {"a": 8.714, "c": 6.407}, "sites": [["Sr", "8g", 0.25, 0.0186, 0.5679], ["Ge", "2a", 0.75, 0.25, 0.75], ["P", "8g", 0.25, 0.5235, 0.0468]], "relaxed_in": "r²SCAN+rVV10", "starting_structure": "a calculated one from the Alexandria database"}, "values": {"filled_shells": {"Ge 4s": {"electrons_per_atom": 1.2, "centre_eV": -9.8, "lower_mark_eV": -11.8, "upper_mark_eV": -6.3}, "Ge 4p": {"electrons_per_atom": 2.6, "centre_eV": null, "lower_mark_eV": null, "upper_mark_eV": -2.9}, "P 3p": {"electrons_per_atom": 4.5, "centre_eV": -1.54, "lower_mark_eV": -3.7, "upper_mark_eV": -0.4}}, "shares_within_0.3_eV_of_the_valence_band_top_percent": {"P 3p": 85, "Sr 4d": 12, "the rest": 3}, "shares_within_0.3_eV_of_the_conduction_band_bottom_percent": {"Sr 4d": 59, "P 3p": 22, "Ge 4s": 7, "Ge 4p": 2, "the rest": 10}, "shares_of_the_highest_filled_state_percent": {"P 3p": 88, "Sr 4d": 8, "the rest": 4}, "shares_of_the_lowest_empty_state_percent": {"Sr 4d": 61, "P 3p": 25, "Ge 4s": 7, "the rest": 7}}, "ground_state": {"method": "r²SCAN+rVV10", "program": "our DFT code", "energy_above_hull_meV_per_atom": 31, "magnetic_order": "none"}, "notes_on_the_results": {"notes": ["Part of Ge 4p lies far down, among the s bands, which pull its lower mark down to −9.4 eV, and can pull its centre too, which comes out at −5.21 eV, so neither is given as a value.", "The remaining notes are on the crystal's structure and ground state.", "The crystal lies 31 meV per atom above another structure of this formula, one from the Materials Project in space group P-43n.", "At its size, the gap in r²SCAN+rVV10 is typically 20 to 40% too narrow, by our tests, and can be under half the real one."]}, "run_times": {"this_property": ["Our DFT code, r²SCAN+rVV10 single point with density of states, 2 runs (18 atoms, 80 k-points, 441-point k-mesh for the density of states): 28 s each on 16 vCPUs (AMD EPYC).", "Of these, the runs added for the analysis of the shells (methods run: r²SCAN+rVV10) used 7.5 vCPU-minutes.", "Of these, the runs added for the analysis of the band edges (methods run: r²SCAN+rVV10) used 7.5 vCPU-minutes.", "A calculation may also rest on runs that weren't added for it."]}}